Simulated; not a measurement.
{"formula": "VFe6Ge", "space_group": "P4/mmm", "property": "plasma frequency and Fermi velocity", "method": {"name": "r²SCAN", "program": "The DFT code and BoltzTraP2 26.3.1", "known_error": "In our tests on 28 metals, its plasma frequencies missed the measured ones by 13% in the median and were mostly too high, most of all in the magnets Fe and FeSn, at 1.7 and 2.6 times the measured."}, "notes": ["BoltzTraP2 interpolated the bands from 1305 irreducible k-points. The sums over the Fermi surface are at 300 K, without spin–orbit coupling. The plasma frequency is Drude's, unscreened. All electrons are taken to have one mean free path λ, which isn't calculated. Correlations that make electrons heavier are left out.", "These are the figures of the magnetic order that is given, and can change much with that order.", "The remaining notes are on the crystal's structure and ground state.", "r²SCAN puts the magnetic metals Cr, Fe and Co too low in energy beside many of their compounds, so one that has been made can seem unstable, most of all where that element is among its competing phases.", "r²SCAN can give a metal moments that are too large, or that the real one lacks, and can choose the wrong order."], "values": {"plasma_frequency_eV": 4.13, "rms_fermi_velocity_1e5_m_per_s": 3.13, "resistivity_times_mean_free_path_1e-16_ohm_m2": 11.3, "lowest_plasma_frequency_eV": 3.26, "highest_plasma_frequency_eV": 4.5, "resistivity_times_mean_free_path_along_best_axis_1e-16_ohm_m2": 9.91, "resistivity_times_mean_free_path_along_worst_axis_1e-16_ohm_m2": 15.9, "spin_polarisation_of_current_percent": 51}, "structure": {"cell": {"a": 4.087, "c": 5.755}, "sites": [["V", "1a", 0, 0, 0], ["Fe", "1b", 0, 0, 0.5], ["Fe", "1c", 0.5, 0.5, 0], ["Fe", "4i", 0, 0.5, 0.2465], ["Ge", "1d", 0.5, 0.5, 0.5]], "relaxed_in": "r²SCAN", "starting_structure": "a calculated one from the Open Quantum Materials Database"}, "ground_state": {"method": "r²SCAN", "program": "dft", "energy_above_hull_meV_per_atom": 48, "magnetic_order": "ferrimagnetic"}, "notes_on_the_results": {"notes": ["The plasma frequency is 4.50 eV in the ab plane and 3.26 along c, with a root mean square of 4.13.", "The resistivity times λ is 9.91 × 10⁻¹⁶ Ω m² in the ab plane and 15.9 along c, with a harmonic mean of 11.3.", "The mean plasma frequency is 3.58 eV for the majority spin and 2.05 eV for the minority spin, which add in squares. In these sums the two spins have 0.18 and 0.62 states per eV and atom, with root-mean-square velocities of 5.66 and 1.77 × 10⁵ m/s. With one relaxation time, the current's spin polarisation is 51%, in favour of the majority spin."]}, "run_times": {"this_property": ["r²SCAN single point with band energies, 9 runs (8 atoms, 864 k-points, spin-polarised): from 12 s (bands at 84 k-points) to 24 s (bands at 320 k-points) on 16 vCPUs (AMD EPYC), summing to 2.6 min.", "BoltzTraP2, band interpolation and Boltzmann transport, 4 runs (8 atoms, 14 bands): from 11 s (205 irreducible k-points) to 27 s (1,305 irreducible k-points) on 4 vCPUs (Intel Xeon), summing to 80 s.", "Together these used 48 vCPU-minutes."]}}